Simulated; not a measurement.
{"formula": "CuFeO2", "space_group": "R-3m", "property": "the optical frequencies, with the atoms that move in each", "method": {"name": "lattice dynamics at Γ, starting from the crystal as relaxed in PBE", "program": "our DFT code", "run_in": "PBE", "as_run": ["Our DFT code calculated the vibrations at Γ by perturbation theory in PBE, for the relaxed crystal, in its magnetic order and averaged over that order's domains."], "in_general": "The harmonic frequencies at the zone centre of the primitive cell are calculated in the ground state's own method and magnetic order, for a metal or an insulator. They leave out the longitudinal shift, anharmonicity and the rest of the zone, so they can't show that a crystal is stable. Against 15 or more crystals' measurements, r²SCAN's and HSE06's highest frequency was typically 2 or 3% off, more if soft. Our DFT code gives the force constants, or VASP the forces on displaced atoms, from which our own scripts take them. The scripts impose the crystal's symmetry and the acoustic sum rule, and find the modes."}, "notes": ["Our DFT code calculated the vibrations at Γ by perturbation theory in PBE, for the relaxed crystal, in its magnetic order and averaged over that order's domains."], "values": {"lowest_optical_vibration_at_Γ_in_cm⁻¹": 109, "highest_vibration_at_Γ_without_the_longitudinal_shift_in_cm⁻¹": 619}, "structure": {"cell": {"a": 3.059, "c": 17.177}, "sites": [["Cu", "3a", 0, 0, 0], ["Fe", "3b", 0, 0, 0.5], ["O", "6c", 0, 0, 0.1068]], "relaxed_in": "PBE", "starting_structure": "a measured one from the Crystallography Open Database"}, "notes_on_the_results": {"notes": ["Optical vibrations at Γ in cm⁻¹, each with the element that has the largest share of its kinetic energy: 109 (×2, 52% Cu), 260 (×2, 77% O), 286 (×2, 100% O), 290 (62% Fe), 577 (74% O), 619 (100% O). In a polar crystal these are the transverse frequencies.", "Each element's frequency in cm⁻¹, if one of its atoms moved in every primitive cell, all in step, with the other atoms held, as a root mean square over sites and directions: Cu 208, Fe 174 and O 388. That leaves out the forces between an atom and its own copies, the nearest 3.1 Å away, so an atom that moved alone could be far faster. The root mean square of all the frequencies at Γ, with the three acoustic ones as zero, is 306 cm⁻¹."]}, "run_times": {"this_calculation": ["Our DFT code, PBE DFPT Γ-point phonons with their ground state (16 atoms, 216 k-points, spin-polarised): 10 min on 16 vCPUs (AMD EPYC)."]}}